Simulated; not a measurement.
{"material": "amorphous Si₆₉Zr₂₄B₇ oxynitride with 50% N", "nominal_atomic_percent": {"B": 2.72, "N": 30.56, "O": 30.56, "Si": 26.83, "Zr": 9.33}, "how_its_cells_were_made": "The learned potential PET-MAD-S 1.6 cooled 6 melts of about 100 atoms (starting temperature 3800 to 4400 K) at 110 to 120 K/ps, with its pressure corrected to DFT's, to 45% of their starting temperature, and then to 300 K in a few ps. VASP, in r²SCAN+rVV10 without spin, then relaxed each glass's atoms and volume at 0 K. Springs kept the hot anions from pairing. So fast a quench leaves more disorder than a real glass has, and the composition may really crystallise or unmix.", "caution": "Some of these results are doubtful; see the notes after them.", "cell": "Number 2 of 6. One cell's values scatter about the glass's.", "atoms_in_the_cell": {"B": 3, "N": 31, "O": 32, "Si": 27, "Zr": 10}, "structure": {"method": "A learned potential's quench, last relaxed in r²SCAN+rVV10 by our DFT code.", "cubic_cell_side_angstrom": 10.915, "positions_angstrom": {"B": [[5.32, 9.42, 0.5], [9.28, 1.29, 4.21], [0.61, 4.45, 4.24]], "N": [[0.07, 2.22, 1.41], [2.23, 8.4, 8.55], [2.49, 3.02, 9.23], [8.31, 6.91, 5.55], [7.52, 0.31, 8.84], [5.78, 3.99, 7.35], [6.61, 10.63, 5.9], [8.82, 4.27, 1.13], [3.84, 9.22, 0.21], [5.76, 10.83, 0.1], [9.69, 10.32, 0.96], [10.8, 7.37, 6.95], [10.79, 5.39, 4.9], [8.56, 4.48, 6.54], [2.38, 8.42, 2.41], [3.69, 1.75, 0.59], [6.16, 8.45, 0.92], [5.15, 9.8, 8.42], [8.92, 1.93, 0.05], [6.09, 1.94, 2.03], [5.45, 4.18, 10.22], [3.45, 3.44, 5.86], [5.33, 5.68, 5.4], [1.77, 0.84, 6.76], [6.42, 4.51, 2.22], [9.39, 0.58, 3.05], [9.11, 1.86, 5.38], [1.45, 3.56, 3.76], [9.37, 1.93, 7.98], [8.98, 9.4, 6.25], [10.52, 8.55, 2.98]], "O": [[7.29, 2.88, 9.35], [0.47, 8.36, 0.29], [5.87, 8.23, 6.36], [8.19, 7.36, 8.05], [3.92, 3.2, 3.05], [4.0, 10.44, 6.07], [0.11, 3.89, 10.24], [7.29, 6.15, 10.19], [4.0, 5.99, 3.01], [1.04, 6.34, 1.8], [5.37, 6.59, 8.61], [2.27, 3.98, 0.94], [7.92, 9.21, 2.94], [4.97, 1.72, 9.04], [1.76, 7.14, 4.88], [8.8, 8.42, 10.38], [6.24, 7.51, 3.56], [2.66, 0.37, 9.44], [2.72, 1.32, 4.23], [10.65, 10.02, 9.27], [10.02, 6.32, 9.55], [8.56, 4.8, 3.78], [0.14, 3.36, 6.62], [2.06, 5.67, 10.02], [8.1, 6.74, 1.96], [1.8, 0.0, 1.58], [4.03, 8.1, 4.52], [4.26, 10.69, 2.33], [1.94, 9.79, 4.75], [4.44, 6.55, 0.01], [5.87, 3.14, 4.65], [1.64, 5.58, 7.15]], "Si": [[9.46, 3.03, 6.7], [2.93, 2.98, 4.35], [0.84, 6.39, 5.96], [5.08, 4.01, 5.81], [5.35, 9.8, 6.71], [10.14, 9.29, 10.64], [5.65, 5.84, 10.07], [9.21, 7.8, 6.74], [5.64, 3.23, 3.04], [4.87, 6.75, 4.16], [3.02, 9.82, 1.59], [8.0, 5.15, 2.32], [9.03, 5.39, 5.19], [1.73, 4.1, 10.31], [10.03, 3.32, 0.48], [7.05, 7.95, 2.15], [8.42, 1.66, 9.3], [3.41, 1.73, 9.87], [9.5, 9.74, 2.58], [5.95, 0.05, 9.35], [2.48, 8.38, 4.15], [5.77, 3.28, 8.83], [2.63, 0.17, 5.46], [4.99, 0.87, 1.31], [9.77, 1.03, 1.35], [8.58, 7.0, 9.64], [0.71, 7.94, 1.92]], "Zr": [[2.94, 5.95, 1.37], [6.68, 6.02, 6.96], [8.32, 0.29, 6.83], [7.33, 8.88, 5.01], [2.07, 1.96, 1.93], [1.9, 2.9, 7.2], [7.01, 3.23, 0.6], [1.47, 10.29, 8.3], [0.9, 6.78, 8.73], [4.05, 8.22, 9.38]]}}, "density": {"method": "The volume that VASP's r²SCAN+rVV10 gave after the learned potential's quench.", "known_error": "It was 4% from the measured density (root mean square) in 45 oxide glasses and dense films.", "g_per_cm3": 3.38}, "thermal_conductivity": {"method": "Calculated by the harmonic theory of Allen and Feldman, in r²SCAN+rVV10 without spin, by our plane-wave PAW DFT code. That relaxed the cell's atoms again at its volume, to 0.003 eV/Å, and found its force constants by perturbation theory, at 500 eV and Γ. They were interpolated to 4×4×4 wavevectors, with the long-ranged forces of the Born charges. A mode's diffusivity sums its couplings to the others by the heat flux, and we gave that sum's delta function a Gaussian's standard deviation of 1.5 meV, which is four spacings of the lower half of the modes. The modes have Bose–Einstein statistics, and the structure is frozen at every temperature. Anharmonicity, the long free paths of sound waves, any electrons' heat and a film's interfaces are left out.", "known_error": "It usually reads low, and it failed its check on films. For about 55 bulk oxide glasses at room temperature, it gave a median 0.8 of the measured value, and 0.65 to 1.1 for eight in ten. About a quarter of those were measured as diffusivities, which we multiplied by our own heat capacities. For 19 oxide and nitride films the median was 0.8 too, but that range was 0.5 to 1.6, and it predicted the changes between one laboratory's films no better than assuming none. In–Zn and In–Ga–Zn oxides read 0.45 to 0.75, and no oxide of Hf or Zr could be checked. Other temperatures are nearly unchecked, and the cold values can be much lower still, as Si₃N₄'s was at 100 K.", "at_300_k_w_per_m_k": 0.854, "along_x_y_and_z_at_300_k_w_per_m_k": [0.829, 0.89, 0.843], "by_temperature_w_per_m_k": {"100 K": 0.387, "150 K": 0.559, "200 K": 0.687, "250 K": 0.782, "300 K": 0.854, "400 K": 0.953, "500 K": 1.01, "600 K": 1.05}}, "dielectric_response": {"method": "Perturbation theory in r²SCAN+rVV10 by our DFT code, on a shifted 2×2×2 mesh, with the ions' part from the harmonic modes at Γ. One soft mode can dominate that part in a cell.", "known_error": "These weren't themselves checked against measurements. In 356 oxide cells both constants were a median 2% above those of a method in VASP, whose static constant erred by about 25% against measured oxides. That one was 1.6 to 1.8 times too high for five of nine films with much La or Zr, and only 0.4 to 0.6 of the four highest measured constants, those of Nb₂O₅, SrTa₂O₆, LaLuO₃ and a bismuth borate.", "electronic_dielectric_constant": 3.76, "static_dielectric_constant": 8.91, "mean_born_charges_e": {"B": 1.94, "N": -2.43, "O": -2.07, "Si": 3.39, "Zr": 4.4}}, "notes_on_the_results": {"caution": ["In this cell, as last relaxed in r²SCAN+rVV10 by our DFT code, boron has only two neighbours within 2 Å at 2 of 3 sites. The learned potential's fast quench often leaves such atoms, which a real glass needn't have. In r²SCAN+rVV10, cells with them typically have a harmonic mode at 1,800 to 2,100 cm⁻¹, which cells without them lack."]}, "run_times": ["r²SCAN+rVV10 relaxation, perturbation theory with a field and Allen–Feldman sums in our DFT code (103 atoms): 462 s on 16 vCPUs (AMD EPYC)."]}